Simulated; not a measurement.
{"material": "amorphous Ge₃₄Te₆₆", "family": "selector and phase-change alloys", "design": {"base": "Te", "second": "Ge", "second_percent": 34, "third": null, "third_percent": 0, "fourth": null, "fourth_percent": 0}, "nominal_atomic_percent": {"Ge": 34.0, "Te": 66.0}, "method": "One cell of this glass, which learned potentials quenched from the melt and DFT then relaxed. One cell's values scatter about the glass's. The melts were cooled under a load, which was chosen to bring six trial glasses near their measured densities. So fast a quench leaves more disorder than a real glass has, and the composition may really crystallise or unmix. VASP then calculated the cells in r²SCAN+rVV10 at one k-point, without spin. A cell counts as relaxed if no force is over 0.15 eV/Å. A learned potential proposes how the ions follow a strain or a field, and directions in which it slides are pinned. That can leave one cell's modulus a fifth too high. The moduli are Voigt's averages, an upper bound. Neighbours are counted within 0.4 Å of the sum of their covalent radii but not across four-membered rings, and their means are over the atoms. The mean bond length averages each kind of bond's median. The formation energy is from the elements' crystals and molecules, whose runs had their own cutoff and k-meshes, with no correction. The electrons' responses are plain r²SCAN's. The spectrum is of independent electrons on a finer mesh, with the empty bands raised by HSE06's shift. Tauc's line is fitted where α is 100,000 to 400,000 per cm. The index is at 1550 nm, from that spectrum alone. The index leaves out the defects' absorption, below the Tauc gap or under 0.25 eV in r²SCAN. A nearly gapless cell's index can be a fifth from the others'.", "check_against_measurements": {"summary": "Against measurements on chalcogenide films and glasses, this method's mean error, and its root-mean-square error in a change, were: density 3% low and 4% (32 cases, and 1 with no value); Young's modulus 14% low and 20% (32 cases); index 7% high and 11% (18 cases); dielectric constant κ 4% high and 24% (8 cases, and 2 with no value); Tauc gap 22% low and 29% (27 cases). Over amorphous materials of all sorts, they were 1% high and 2% for 50 bond lengths, and 1% high and 13% for 53 coordination numbers. Between like materials the Tauc gap did no better than predicting no change. There were too few cases to judge dielectric constant κ. No formation energy or thermal conductivity was compared.", "properties": {"density": {"bar": "met", "least_change_taken_as_resolved": "10%"}, "Young's modulus": {"bar": "missed, with an error in a change of 20%, against a bar of 13% and 44% for predicting no change", "least_change_taken_as_resolved": "22%"}, "refractive index": {"bar": "missed, with an error in a change of 11%, against a bar of 3.5% and 22% for predicting no change", "least_change_taken_as_resolved": "13%"}, "mean bond length": {"bar": "missed, with an error in a change of 2.7% among films, against a bar of 2% and 22% for predicting no change", "least_change_taken_as_resolved": "4%"}, "mean coordination number": {"bar": "missed, with an error in a change of 13% (15% among films), against a bar of 10% and 69% for predicting no change", "least_change_taken_as_resolved": "17%"}}, "failed": {"Tauc gap, between like materials": "an error in a change of 29%, against a bar of 9% and 24% for predicting no change"}}, "atoms_in_the_cell": {"Ge": 34, "Te": 66}, "density_g_per_cm3": 5.433, "youngs_modulus_gpa": 18.75, "mean_coordination": 2.7, "mean_bond_length_angstrom": 2.717, "formation_energy_ev_per_atom": 0.071, "static_dielectric_constant": 30.025, "refractive_index": 4.801, "tauc_gap_ev": 0.496, "bulk_modulus_gpa": 18.157, "shear_modulus_gpa": 7.06, "electronic_dielectric_constant": 17.473, "hse06_gap_between_levels_at_gamma_ev": 0.817, "failures": [], "structure_from_the_learned_potential": {"cubic_cell_side_angstrom": 14.764, "positions_angstrom": {"Ge": [[5.876, 3.165, 12.997], [4.958, 9.669, 11.168], [5.535, 2.886, 8.464], [13.432, 9.406, 11.949], [0.68, 13.891, 7.143], [11.036, 6.39, 14.294], [7.624, 7.131, 5.925], [13.354, 9.031, 2.377], [6.35, 11.858, 0.87], [12.393, 1.061, 11.695], [0.838, 8.504, 8.565], [0.949, 9.692, 10.76], [7.864, 3.844, 3.784], [7.68, 12.218, 12.257], [0.23, 14.117, 13.858], [2.428, 12.273, 7.807], [4.484, 12.141, 4.349], [2.758, 3.565, 11.538], [3.792, 6.919, 4.775], [12.507, 6.449, 9.948], [7.089, 14.399, 9.458], [9.368, 8.481, 11.081], [6.524, 0.3, 2.724], [7.368, 9.06, 2.538], [13.596, 6.691, 14.216], [9.668, 14.717, 4.729], [3.832, 3.778, 3.384], [1.982, 10.731, 5.842], [8.007, 2.874, 14.59], [12.725, 0.985, 7.641], [3.224, 14.513, 1.202], [5.247, 6.043, 10.61], [13.075, 7.12, 5.876], [1.064, 5.809, 2.74]], "Te": [[2.858, 8.48, 12.066], [3.877, 1.368, 12.468], [0.858, 12.967, 4.655], [0.176, 3.583, 11.825], [9.976, 9.616, 3.859], [11.286, 13.487, 12.056], [3.174, 7.661, 7.784], [5.834, 8.863, 4.806], [11.581, 2.383, 9.585], [9.697, 8.84, 6.489], [0.214, 0.592, 11.463], [12.782, 11.593, 2.18], [12.981, 4.631, 4.808], [12.116, 9.136, 9.633], [1.874, 1.886, 0.51], [6.115, 2.844, 1.763], [12.641, 12.433, 4.84], [7.342, 0.955, 5.477], [7.248, 6.236, 2.244], [9.513, 6.238, 9.028], [7.026, 12.109, 3.362], [12.985, 0.09, 0.697], [8.139, 0.015, 11.794], [13.329, 11.956, 13.156], [10.081, 2.818, 2.281], [4.643, 13.561, 7.056], [7.034, 7.512, 8.55], [1.857, 12.428, 0.47], [0.346, 7.966, 4.152], [14.377, 10.096, 6.947], [6.958, 3.816, 10.627], [4.982, 9.622, 0.614], [8.693, 1.048, 8.033], [14.681, 1.422, 2.506], [11.166, 7.495, 2.353], [10.68, 8.86, 13.406], [3.166, 10.566, 2.483], [7.05, 11.977, 8.442], [4.753, 9.812, 8.49], [1.939, 12.121, 10.379], [14.66, 6.557, 11.774], [3.261, 4.182, 9.078], [1.255, 4.013, 4.61], [4.071, 5.161, 13.151], [8.124, 5.579, 14.438], [11.762, 2.566, 13.762], [9.841, 12.35, 5.731], [4.574, 0.476, 9.479], [5.084, 12.132, 11.987], [13.055, 13.18, 8.05], [5.262, 4.76, 5.474], [0.466, 1.718, 7.427], [10.699, 4.717, 12.158], [11.602, 1.661, 5.314], [10.261, 5.476, 4.854], [3.819, 0.013, 3.712], [3.573, 6.22, 2.04], [8.688, 11.601, 14.568], [14.552, 6.151, 8.012], [0.098, 8.848, 0.253], [9.543, 4.162, 7.167], [6.728, 8.116, 12.277], [14.425, 4.692, 0.887], [5.661, 14.319, 0.13], [9.145, 11.112, 10.34], [9.485, 0.116, 2.064]]}}, "structure_relaxed_by_dft": {"cubic_cell_side_angstrom": 14.931, "positions_angstrom": {"Ge": [[5.893, 3.2, 13.182], [4.995, 9.654, 11.4], [5.686, 2.845, 8.559], [13.331, 9.235, 12.21], [0.699, 13.947, 7.26], [11.342, 6.669, 14.345], [7.67, 7.223, 6.025], [13.597, 9.189, 2.249], [6.382, 12.098, 1.043], [12.488, 1.043, 11.906], [0.95, 8.617, 8.779], [0.83, 9.89, 10.966], [7.547, 4.095, 3.733], [7.758, 12.226, 12.54], [0.037, 14.088, 13.987], [2.528, 12.391, 7.927], [4.475, 12.523, 4.468], [2.773, 3.491, 11.528], [3.758, 6.926, 4.765], [12.791, 6.161, 9.914], [7.42, 14.476, 9.608], [9.592, 8.452, 11.099], [6.561, 0.499, 2.741], [7.365, 9.069, 2.564], [13.922, 7.014, 13.994], [9.829, 0.074, 4.789], [3.66, 3.771, 3.224], [2.015, 10.748, 6.005], [8.423, 2.948, 0.038], [12.801, 0.832, 7.785], [3.186, 14.841, 1.242], [5.331, 6.109, 10.775], [13.209, 7.405, 5.909], [0.943, 5.934, 2.676]], "Te": [[2.776, 8.681, 12.32], [3.88, 1.376, 12.594], [0.991, 12.992, 4.779], [0.177, 3.469, 11.859], [9.987, 9.682, 3.717], [11.309, 13.692, 12.604], [3.293, 7.7, 8.048], [5.769, 8.858, 4.833], [11.626, 2.298, 9.731], [9.565, 9.109, 6.398], [0.103, 0.37, 11.586], [12.9, 11.731, 2.235], [12.97, 4.851, 5.058], [12.147, 8.849, 9.769], [1.933, 2.097, 0.463], [6.125, 2.951, 1.585], [12.793, 12.477, 4.925], [7.507, 1.042, 5.63], [7.107, 6.377, 2.138], [9.799, 5.885, 8.927], [7.009, 12.319, 3.538], [13.175, 0.244, 0.681], [8.221, 14.829, 12.08], [13.377, 11.965, 13.455], [10.15, 2.909, 2.223], [4.739, 13.672, 7.166], [7.463, 7.661, 8.753], [1.8, 12.735, 0.554], [0.312, 8.161, 4.105], [14.566, 10.23, 7.183], [7.003, 3.868, 10.744], [4.914, 9.989, 0.631], [8.902, 1.153, 8.163], [14.923, 1.709, 2.465], [11.403, 7.647, 2.293], [10.737, 9.182, 13.517], [3.204, 10.836, 2.666], [7.459, 11.96, 8.692], [5.027, 9.738, 8.693], [2.243, 12.192, 10.546], [0.159, 6.326, 11.657], [3.285, 4.0, 9.042], [1.187, 4.075, 4.496], [3.974, 5.203, 13.135], [8.498, 5.679, 14.695], [11.929, 2.667, 13.963], [10.039, 12.602, 5.685], [4.892, 0.345, 9.612], [5.172, 12.193, 12.021], [13.261, 13.168, 8.166], [5.243, 4.667, 5.335], [0.386, 1.584, 7.584], [10.763, 4.915, 12.321], [11.893, 1.582, 5.392], [10.328, 5.638, 4.743], [3.835, 0.209, 3.753], [3.483, 6.313, 2.024], [8.727, 11.73, 0.008], [14.797, 6.332, 7.896], [0.308, 9.069, 0.197], [9.221, 4.186, 6.867], [6.711, 8.051, 12.538], [14.36, 4.976, 0.776], [5.653, 14.503, 0.216], [9.393, 11.228, 10.625], [9.619, 0.173, 2.143]]}}, "run_times": ["melt and quench on a learned NEP in LAMMPS, and an anneal on PET-MAD-S 1.6, 6 runs (100 atoms): 736 to 865 s each on 4 vCPUs (Intel Xeon).", "r²SCAN+rVV10 relaxation in VASP, 6 runs (100 atoms): 643 to 1,820 s each on 16 vCPUs (AMD EPYC, Intel Xeon).", "r²SCAN response to a field in VASP, with no result: 67 s on 16 vCPUs (Intel Xeon).", "r²SCAN+rVV10 elastic constants in VASP, 6 runs (100 atoms): 756 to 1,732 s each on 16 vCPUs (AMD EPYC, Intel Xeon).", "HSE06 levels in VASP, 4 runs (100 atoms): 233 to 349 s each on 16 vCPUs (AMD EPYC, Intel Xeon).", "r²SCAN optical spectrum in VASP, 4 runs (100 atoms): 452 to 782 s each on 16 vCPUs (AMD EPYC, Intel Xeon).", "r²SCAN response to a field in VASP, 3 runs (100 atoms): 1,940 to 3,741 s each on 16 vCPUs (AMD EPYC, Intel Xeon).", "r²SCAN+rVV10 force constants in VASP, 3 runs (100 atoms): 490 to 824 s each on 16 vCPUs (AMD EPYC, Intel Xeon)."]}